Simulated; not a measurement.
{"series": "on α-cristobalite SiO₂(101) with 4.9 single silanols per nm²: first ZrCl₄ binds at O–H and loses Cl as HCl; and in this step HY replaces the grafted group's Cl with Y, releasing HCl", "what_changes": "the molecule HY", "about": "These values are gathered from the members' own records, and the series may have further members that aren't given here. A pair of members is compared in the methods that have both. The methods disagree on it if two put it in opposite orders, each by more than any stated margin, and it's otherwise too close to tell if one is within that margin. Signs are counted likewise. A percentage is null where the mean size is within the margin. Agreement between methods doesn't show that they're right.", "quantities": [{"quantity": "the barrier from the lowest earlier minimum on the surface to the saddle, in eV", "methods_and_checks": ["Plane-wave PAW DFT on slabs in VASP 6.6.1, with no zero-point terms. A learned potential proposed the structures, r²SCAN+rVV10 converged them, and any other method is a single point on those. This sort of step missed our check against measurements. Against 4 measured apparent activation energies, of silanes with silica's OH and of water with Al–CH₃, with zero-point terms added, r²SCAN+rVV10 was off by 0.27 eV on average (31% of their mean size), and too low in 2. On the same structures the error was 0.26 eV (30%) in HSE06-D3(BJ), 0.28 eV (33%) in rev-vdW-DF2, 0.48 eV (56%) in RPBE. Of 5 differences over 0.3 eV between those cases, r²SCAN+rVV10 had the right sign in 3, and was off by 0.45 eV (55%) on average. One reference was measured in supercritical CO₂, and one is our slope through two measured rates. No barrier of a metal precursor, or on a nitride, was checked. As a rough test of energies, one molecule's ligand exchanges in r²SCAN+rVV10 released this share of a whole cycle's measured heat, which includes the film's condensation: 72% for Al₂O₃. These checks, and any counts of repeated searches, are from calculations in our DFT code, another code. On our DFT code's structures for 81 cases, VASP's barriers and energies differed from that code's by a mean 0.016 eV in r²SCAN+rVV10 (1.4% of their mean size), by 0.009 eV or less in HSE06-D3(BJ) and RPBE (under 1%), and by 0.031 eV in rev-vdW-DF2 (3%). In the 38 quickest of 64 cases that were repeated whole, r²SCAN+rVV10's values differed by a median 0.013 eV (1%). But three of those searches ended with another path or site, and had values up to fourfold, or 1.5 eV, apart. RPBE has no dispersion term, so can put a state that dispersion binds, as it does a large adsorbed molecule, far too high. The methods' agreement is therefore also counted without it."], "members": [{"member": "H₂", "r²SCAN+rVV10": 1.63, "HSE06-D3(BJ)": 1.62, "rev-vdW-DF2": 1.61, "RPBE": 1.64}, {"member": "H₂O₂", "r²SCAN+rVV10": 0.88, "HSE06-D3(BJ)": 0.95, "rev-vdW-DF2": 0.83, "RPBE": 0.8}, {"member": "H₂S", "r²SCAN+rVV10": 0.97, "HSE06-D3(BJ)": 0.98, "rev-vdW-DF2": 0.92, "RPBE": 0.91}, {"member": "N₂H₄", "note": "Its own record lists a doubt. Its saddle is very loose, or another motion's.", "r²SCAN+rVV10": 1.51, "HSE06-D3(BJ)": 1.54, "rev-vdW-DF2": 1.48, "RPBE": 1.54}], "agreement": {"margin": 0.03, "all methods but RPBE": {"on_each_member's_sign": {"agree": 4, "disagree": 0}, "on_each_pair's_order": {"agree": 5, "disagree": 0, "too_close_to_tell": 1}}, "all methods": {"on_each_member's_sign": {"agree": 4, "disagree": 0}, "on_each_pair's_order": {"agree": 5, "disagree": 0, "too_close_to_tell": 1}}, "HSE06-D3(BJ) against r²SCAN+rVV10": {"on_each_member's_sign": {"agree": 4, "disagree": 0}, "on_each_pair's_order": {"agree": 5, "disagree": 0, "too_close_to_tell": 1}, "mean_difference": 0.025, "mean_absolute_difference_as_percent_of_the_mean_size": 2.4, "mean_absolute_difference_in_changes_between_members_as_percent_of_their_mean_size": 9.3}, "rev-vdW-DF2 against r²SCAN+rVV10": {"on_each_member's_sign": {"agree": 4, "disagree": 0}, "on_each_pair's_order": {"agree": 6, "disagree": 0}, "mean_difference": -0.0375, "mean_absolute_difference_as_percent_of_the_mean_size": 3.0, "mean_absolute_difference_in_changes_between_members_as_percent_of_their_mean_size": 3.9}, "RPBE against r²SCAN+rVV10": {"on_each_member's_sign": {"agree": 4, "disagree": 0}, "on_each_pair's_order": {"agree": 6, "disagree": 0}, "mean_difference": -0.025, "mean_absolute_difference_as_percent_of_the_mean_size": 3.6, "mean_absolute_difference_in_changes_between_members_as_percent_of_their_mean_size": 14.3}}}, {"quantity": "the largest rise on the whole way from the reactants to the products, any desorption included, in eV", "methods_and_checks": ["Plane-wave PAW DFT on slabs in VASP 6.6.1, with no zero-point terms. A learned potential proposed the structures, r²SCAN+rVV10 converged them, and any other method is a single point on those. This sort of step missed our check against measurements. Against 4 measured apparent activation energies, of silanes with silica's OH and of water with Al–CH₃, with zero-point terms added, r²SCAN+rVV10 was off by 0.27 eV on average (31% of their mean size), and too low in 2. On the same structures the error was 0.26 eV (30%) in HSE06-D3(BJ), 0.28 eV (33%) in rev-vdW-DF2, 0.48 eV (56%) in RPBE. Of 5 differences over 0.3 eV between those cases, r²SCAN+rVV10 had the right sign in 3, and was off by 0.45 eV (55%) on average. One reference was measured in supercritical CO₂, and one is our slope through two measured rates. No barrier of a metal precursor, or on a nitride, was checked. As a rough test of energies, one molecule's ligand exchanges in r²SCAN+rVV10 released this share of a whole cycle's measured heat, which includes the film's condensation: 72% for Al₂O₃. These checks, and any counts of repeated searches, are from calculations in our DFT code, another code. On our DFT code's structures for 81 cases, VASP's barriers and energies differed from that code's by a mean 0.016 eV in r²SCAN+rVV10 (1.4% of their mean size), by 0.009 eV or less in HSE06-D3(BJ) and RPBE (under 1%), and by 0.031 eV in rev-vdW-DF2 (3%). In the 38 quickest of 64 cases that were repeated whole, r²SCAN+rVV10's values differed by a median 0.013 eV (1%). But three of those searches ended with another path or site, and had values up to fourfold, or 1.5 eV, apart. RPBE has no dispersion term, so can put a state that dispersion binds, as it does a large adsorbed molecule, far too high. The methods' agreement is therefore also counted without it."], "members": [{"member": "H₂", "r²SCAN+rVV10": 2.08, "HSE06-D3(BJ)": 1.97, "rev-vdW-DF2": 2.02, "RPBE": 1.68}, {"member": "H₂O₂", "r²SCAN+rVV10": 1.17, "HSE06-D3(BJ)": 1.13, "rev-vdW-DF2": 1.07, "RPBE": 0.8}, {"member": "H₂S", "r²SCAN+rVV10": 1.21, "HSE06-D3(BJ)": 1.14, "rev-vdW-DF2": 1.14, "RPBE": 0.91}, {"member": "N₂H₄", "note": "Its own record lists a doubt.", "r²SCAN+rVV10": 2.1, "HSE06-D3(BJ)": 2.01, "rev-vdW-DF2": 1.98, "RPBE": 1.54}], "agreement": {"margin": 0.03, "all methods but RPBE": {"on_each_member's_sign": {"agree": 4, "disagree": 0}, "on_each_pair's_order": {"agree": 4, "disagree": 1, "too_close_to_tell": 1}}, "all methods": {"on_each_member's_sign": {"agree": 4, "disagree": 0}, "on_each_pair's_order": {"agree": 4, "disagree": 1, "too_close_to_tell": 1}}, "HSE06-D3(BJ) against r²SCAN+rVV10": {"on_each_member's_sign": {"agree": 4, "disagree": 0}, "on_each_pair's_order": {"agree": 4, "disagree": 0, "too_close_to_tell": 2}, "mean_difference": -0.0775, "mean_absolute_difference_as_percent_of_the_mean_size": 4.7, "mean_absolute_difference_in_changes_between_members_as_percent_of_their_mean_size": 6.3}, "rev-vdW-DF2 against r²SCAN+rVV10": {"on_each_member's_sign": {"agree": 4, "disagree": 0}, "on_each_pair's_order": {"agree": 5, "disagree": 0, "too_close_to_tell": 1}, "mean_difference": -0.0875, "mean_absolute_difference_as_percent_of_the_mean_size": 5.3, "mean_absolute_difference_in_changes_between_members_as_percent_of_their_mean_size": 5.7}, "RPBE against r²SCAN+rVV10": {"on_each_member's_sign": {"agree": 4, "disagree": 0}, "on_each_pair's_order": {"agree": 5, "disagree": 0, "too_close_to_tell": 1}, "mean_difference": -0.407, "mean_absolute_difference_as_percent_of_the_mean_size": 24.8, "mean_absolute_difference_in_changes_between_members_as_percent_of_their_mean_size": 22.1}}}, {"quantity": "the saddle's energy from the gas, in eV", "methods_and_checks": ["Plane-wave PAW DFT on slabs in VASP 6.6.1, with no zero-point terms. A learned potential proposed the structures, r²SCAN+rVV10 converged them, and any other method is a single point on those. This sort of step missed our check against measurements. Against 4 measured apparent activation energies, of silanes with silica's OH and of water with Al–CH₃, with zero-point terms added, r²SCAN+rVV10 was off by 0.27 eV on average (31% of their mean size), and too low in 2. On the same structures the error was 0.26 eV (30%) in HSE06-D3(BJ), 0.28 eV (33%) in rev-vdW-DF2, 0.48 eV (56%) in RPBE. Of 5 differences over 0.3 eV between those cases, r²SCAN+rVV10 had the right sign in 3, and was off by 0.45 eV (55%) on average. One reference was measured in supercritical CO₂, and one is our slope through two measured rates. No barrier of a metal precursor, or on a nitride, was checked. As a rough test of energies, one molecule's ligand exchanges in r²SCAN+rVV10 released this share of a whole cycle's measured heat, which includes the film's condensation: 72% for Al₂O₃. These checks, and any counts of repeated searches, are from calculations in our DFT code, another code. On our DFT code's structures for 81 cases, VASP's barriers and energies differed from that code's by a mean 0.016 eV in r²SCAN+rVV10 (1.4% of their mean size), by 0.009 eV or less in HSE06-D3(BJ) and RPBE (under 1%), and by 0.031 eV in rev-vdW-DF2 (3%). In the 38 quickest of 64 cases that were repeated whole, r²SCAN+rVV10's values differed by a median 0.013 eV (1%). But three of those searches ended with another path or site, and had values up to fourfold, or 1.5 eV, apart. RPBE has no dispersion term, so can put a state that dispersion binds, as it does a large adsorbed molecule, far too high. The methods' agreement is therefore also counted without it."], "members": [{"member": "H₂", "r²SCAN+rVV10": 1.55, "HSE06-D3(BJ)": 1.52, "rev-vdW-DF2": 1.52, "RPBE": 1.67}, {"member": "H₂O₂", "r²SCAN+rVV10": -0.15, "HSE06-D3(BJ)": 0.12, "rev-vdW-DF2": -0.08, "RPBE": 0.55}, {"member": "H₂S", "r²SCAN+rVV10": 0.44, "HSE06-D3(BJ)": 0.48, "rev-vdW-DF2": 0.43, "RPBE": 0.9}, {"member": "N₂H₄", "note": "Its own record lists a doubt. Its saddle is very loose, or another motion's.", "r²SCAN+rVV10": 0.06, "HSE06-D3(BJ)": 0.18, "rev-vdW-DF2": 0.13, "RPBE": 0.85}], "agreement": {"margin": 0.03, "all methods but RPBE": {"on_each_member's_sign": {"agree": 3, "disagree": 1}, "on_each_pair's_order": {"agree": 6, "disagree": 0}}, "all methods": {"on_each_member's_sign": {"agree": 3, "disagree": 1}, "on_each_pair's_order": {"agree": 6, "disagree": 0}}, "HSE06-D3(BJ) against r²SCAN+rVV10": {"on_each_member's_sign": {"agree": 3, "disagree": 1}, "on_each_pair's_order": {"agree": 6, "disagree": 0}, "mean_difference": 0.1, "mean_absolute_difference_as_percent_of_the_mean_size": 20.9, "mean_absolute_difference_in_changes_between_members_as_percent_of_their_mean_size": 17.9}, "rev-vdW-DF2 against r²SCAN+rVV10": {"on_each_member's_sign": {"agree": 4, "disagree": 0}, "on_each_pair's_order": {"agree": 6, "disagree": 0}, "mean_difference": 0.025, "mean_absolute_difference_as_percent_of_the_mean_size": 8.2, "mean_absolute_difference_in_changes_between_members_as_percent_of_their_mean_size": 6.9}, "RPBE against r²SCAN+rVV10": {"on_each_member's_sign": {"agree": 3, "disagree": 1}, "on_each_pair's_order": {"agree": 6, "disagree": 0}, "mean_difference": 0.517, "mean_absolute_difference_as_percent_of_the_mean_size": 94.1, "mean_absolute_difference_in_changes_between_members_as_percent_of_their_mean_size": 41.1}}}, {"quantity": "the adsorption energy, in eV", "methods_and_checks": ["Plane-wave PAW DFT on slabs in VASP 6.6.1, with no zero-point terms. A learned potential proposed the structures, r²SCAN+rVV10 converged them, and any other method is a single point on those. This sort of step missed our check against measurements. Against 4 measured apparent activation energies, of silanes with silica's OH and of water with Al–CH₃, with zero-point terms added, r²SCAN+rVV10 was off by 0.27 eV on average (31% of their mean size), and too low in 2. On the same structures the error was 0.26 eV (30%) in HSE06-D3(BJ), 0.28 eV (33%) in rev-vdW-DF2, 0.48 eV (56%) in RPBE. Of 5 differences over 0.3 eV between those cases, r²SCAN+rVV10 had the right sign in 3, and was off by 0.45 eV (55%) on average. One reference was measured in supercritical CO₂, and one is our slope through two measured rates. No barrier of a metal precursor, or on a nitride, was checked. As a rough test of energies, one molecule's ligand exchanges in r²SCAN+rVV10 released this share of a whole cycle's measured heat, which includes the film's condensation: 72% for Al₂O₃. These checks, and any counts of repeated searches, are from calculations in our DFT code, another code. On our DFT code's structures for 81 cases, VASP's barriers and energies differed from that code's by a mean 0.016 eV in r²SCAN+rVV10 (1.4% of their mean size), by 0.009 eV or less in HSE06-D3(BJ) and RPBE (under 1%), and by 0.031 eV in rev-vdW-DF2 (3%). In the 38 quickest of 64 cases that were repeated whole, r²SCAN+rVV10's values differed by a median 0.013 eV (1%). But three of those searches ended with another path or site, and had values up to fourfold, or 1.5 eV, apart. RPBE has no dispersion term, so can put a state that dispersion binds, as it does a large adsorbed molecule, far too high. The methods' agreement is therefore also counted without it."], "members": [{"member": "H₂", "r²SCAN+rVV10": -0.08, "HSE06-D3(BJ)": -0.1, "rev-vdW-DF2": -0.09, "RPBE": 0.03}, {"member": "H₂O₂", "r²SCAN+rVV10": -1.03, "HSE06-D3(BJ)": -0.82, "rev-vdW-DF2": -0.92, "RPBE": -0.25}, {"member": "H₂S", "r²SCAN+rVV10": -0.53, "HSE06-D3(BJ)": -0.51, "rev-vdW-DF2": -0.49, "RPBE": -0.01}, {"member": "N₂H₄", "note": "Its own record lists a doubt.", "r²SCAN+rVV10": -1.45, "HSE06-D3(BJ)": -1.35, "rev-vdW-DF2": -1.35, "RPBE": -0.69}], "agreement": {"margin": 0.03, "all methods but RPBE": {"on_each_member's_sign": {"agree": 4, "disagree": 0}, "on_each_pair's_order": {"agree": 6, "disagree": 0}}, "all methods": {"on_each_member's_sign": {"agree": 2, "disagree": 0, "too_close_to_tell": 2}, "on_each_pair's_order": {"agree": 6, "disagree": 0}}, "HSE06-D3(BJ) against r²SCAN+rVV10": {"on_each_member's_sign": {"agree": 4, "disagree": 0}, "on_each_pair's_order": {"agree": 6, "disagree": 0}, "mean_difference": 0.0775, "mean_absolute_difference_as_percent_of_the_mean_size": 11.3, "mean_absolute_difference_in_changes_between_members_as_percent_of_their_mean_size": 16.7}, "rev-vdW-DF2 against r²SCAN+rVV10": {"on_each_member's_sign": {"agree": 4, "disagree": 0}, "on_each_pair's_order": {"agree": 6, "disagree": 0}, "mean_difference": 0.06, "mean_absolute_difference_as_percent_of_the_mean_size": 8.4, "mean_absolute_difference_in_changes_between_members_as_percent_of_their_mean_size": 9.1}, "RPBE against r²SCAN+rVV10": {"on_each_member's_sign": {"agree": 2, "disagree": 0, "too_close_to_tell": 2}, "on_each_pair's_order": {"agree": 6, "disagree": 0}, "mean_difference": 0.542, "mean_absolute_difference_as_percent_of_the_mean_size": 70.2, "mean_absolute_difference_in_changes_between_members_as_percent_of_their_mean_size": 48.8}}}, {"quantity": "the reaction energy, in eV", "methods_and_checks": ["Plane-wave PAW DFT on slabs in VASP 6.6.1, with no zero-point terms. A learned potential proposed the structures, r²SCAN+rVV10 converged them, and any other method is a single point on those. This sort of step missed our check against measurements. Against 4 measured apparent activation energies, of silanes with silica's OH and of water with Al–CH₃, with zero-point terms added, r²SCAN+rVV10 was off by 0.27 eV on average (31% of their mean size), and too low in 2. On the same structures the error was 0.26 eV (30%) in HSE06-D3(BJ), 0.28 eV (33%) in rev-vdW-DF2, 0.48 eV (56%) in RPBE. Of 5 differences over 0.3 eV between those cases, r²SCAN+rVV10 had the right sign in 3, and was off by 0.45 eV (55%) on average. One reference was measured in supercritical CO₂, and one is our slope through two measured rates. No barrier of a metal precursor, or on a nitride, was checked. As a rough test of energies, one molecule's ligand exchanges in r²SCAN+rVV10 released this share of a whole cycle's measured heat, which includes the film's condensation: 72% for Al₂O₃. These checks, and any counts of repeated searches, are from calculations in our DFT code, another code. On our DFT code's structures for 81 cases, VASP's barriers and energies differed from that code's by a mean 0.016 eV in r²SCAN+rVV10 (1.4% of their mean size), by 0.009 eV or less in HSE06-D3(BJ) and RPBE (under 1%), and by 0.031 eV in rev-vdW-DF2 (3%). In the 38 quickest of 64 cases that were repeated whole, r²SCAN+rVV10's values differed by a median 0.013 eV (1%). But three of those searches ended with another path or site, and had values up to fourfold, or 1.5 eV, apart. RPBE has no dispersion term, so can put a state that dispersion binds, as it does a large adsorbed molecule, far too high. The methods' agreement is therefore also counted without it."], "members": [{"member": "H₂", "r²SCAN+rVV10": 2.0, "HSE06-D3(BJ)": 1.88, "rev-vdW-DF2": 1.94, "RPBE": 1.68}, {"member": "H₂O₂", "r²SCAN+rVV10": -0.1, "HSE06-D3(BJ)": 0.07, "rev-vdW-DF2": -0.07, "RPBE": 0.09}, {"member": "H₂S", "r²SCAN+rVV10": 0.6, "HSE06-D3(BJ)": 0.55, "rev-vdW-DF2": 0.57, "RPBE": 0.59}, {"member": "N₂H₄", "note": "Its own record lists a doubt.", "r²SCAN+rVV10": 0.23, "HSE06-D3(BJ)": 0.26, "rev-vdW-DF2": 0.23, "RPBE": 0.43}], "agreement": {"margin": 0.03, "all methods but RPBE": {"on_each_member's_sign": {"agree": 3, "disagree": 1}, "on_each_pair's_order": {"agree": 6, "disagree": 0}}, "all methods": {"on_each_member's_sign": {"agree": 3, "disagree": 1}, "on_each_pair's_order": {"agree": 6, "disagree": 0}}, "HSE06-D3(BJ) against r²SCAN+rVV10": {"on_each_member's_sign": {"agree": 3, "disagree": 1}, "on_each_pair's_order": {"agree": 6, "disagree": 0}, "mean_difference": 0.0075, "mean_absolute_difference_as_percent_of_the_mean_size": 12.6, "mean_absolute_difference_in_changes_between_members_as_percent_of_their_mean_size": 14.2}, "rev-vdW-DF2 against r²SCAN+rVV10": {"on_each_member's_sign": {"agree": 4, "disagree": 0}, "on_each_pair's_order": {"agree": 6, "disagree": 0}, "mean_difference": -0.015, "mean_absolute_difference_as_percent_of_the_mean_size": 4.1, "mean_absolute_difference_in_changes_between_members_as_percent_of_their_mean_size": 4.5}, "RPBE against r²SCAN+rVV10": {"on_each_member's_sign": {"agree": 3, "disagree": 1}, "on_each_pair's_order": {"agree": 6, "disagree": 0}, "mean_difference": 0.015, "mean_absolute_difference_as_percent_of_the_mean_size": 24.6, "mean_absolute_difference_in_changes_between_members_as_percent_of_their_mean_size": 26.4}}}]}